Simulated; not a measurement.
{"formula": "Sc2Hf2O7", "space_group": "C2/m", "property": "infrared spectrum", "method": {"name": "r²SCAN, from the harmonic vibrations at Γ and the Born charges", "program": "dft", "known_error": "In our tests of r²SCAN on 200 measured infrared and Raman lines of 41 crystals, half of the frequencies were within 1.6% and nine in ten within 7%, soft ones worst, but no intensity was compared with a measurement."}, "notes": ["By symmetry, the optical modes are 8Ag + 7Bg, seen in Raman spectra alone; and 6Au + 9Bu, seen in infrared spectra alone.", "Only a few kinds of bond are examined in naming a mode's motion, so it may also stretch others.", "The lines are at their harmonic, transverse frequencies. Stability away from Γ wasn't calculated. Intensities are areas, averaged over directions and for a mole of the formula as it's written. A relative one has the largest as 100, and is null where symmetry forbids the line. Brackets give the direction of the field that is absorbed. Only the main shares of the kinetic energy are given.", "The values leave out spin–orbit coupling.", "The remaining notes are on the crystal's structure and ground state.", "The gap in r²SCAN is typically 20 to 30% too narrow, by our tests."], "caution": "Some of these results are doubtful; see the notes after them.", "values": {"infrared_active_lines": 15, "strongest_line_cm-1": 498, "its_intensity_km_per_mol": 2263, "total_intensity_km_per_mol": 11548, "highest_polar_longitudinal_frequency_cm-1": 1001, "lines": [{"frequency_cm-1": 39, "symmetry": "Bg", "relative_intensity": null, "raman_active": true, "kinetic_energy": "Hf 63%, O 35%"}, {"frequency_cm-1": 75, "symmetry": "Au (∥ b)", "relative_intensity": 2, "raman_active": false, "kinetic_energy": "O 95%"}, {"frequency_cm-1": 93, "symmetry": "Bu (⊥ b)", "relative_intensity": 8, "raman_active": false, "kinetic_energy": "O 91%"}, {"frequency_cm-1": 153, "symmetry": "Ag", "relative_intensity": null, "raman_active": true, "kinetic_energy": "Hf 86%"}, {"frequency_cm-1": 155, "symmetry": "Bu (⊥ b)", "relative_intensity": 0, "raman_active": false, "kinetic_energy": "Sc 54%, Hf 26%, O 20%"}, {"frequency_cm-1": 180, "symmetry": "Bg", "relative_intensity": null, "raman_active": true, "kinetic_energy": "Sc 48%, O 46%", "motion": "stretches Sc–O"}, {"frequency_cm-1": 204, "symmetry": "Au (∥ b)", "relative_intensity": 2, "raman_active": false, "kinetic_energy": "O 92%"}, {"frequency_cm-1": 208, "symmetry": "Bg", "relative_intensity": null, "raman_active": true, "kinetic_energy": "Sc 78%, O 16%"}, {"frequency_cm-1": 210, "symmetry": "Bu (⊥ b)", "relative_intensity": 5, "raman_active": false, "kinetic_energy": "O 72%, Hf 18%"}, {"frequency_cm-1": 232, "symmetry": "Ag", "relative_intensity": null, "raman_active": true, "kinetic_energy": "Hf 72%"}, {"frequency_cm-1": 268, "symmetry": "Au (∥ b)", "relative_intensity": 0, "raman_active": false, "kinetic_energy": "Sc 51%, O 30%, Hf 19%"}, {"frequency_cm-1": 272, "symmetry": "Bg", "relative_intensity": null, "raman_active": true, "kinetic_energy": "O 76%, Hf 15%", "motion": "stretches Sc–O"}, {"frequency_cm-1": 281, "symmetry": "Ag", "relative_intensity": null, "raman_active": true, "kinetic_energy": "O 82%, Hf 18%"}, {"frequency_cm-1": 290, "symmetry": "Bu (⊥ b)", "relative_intensity": 96, "raman_active": false, "kinetic_energy": "O 60%, Sc 34%", "motion": "stretches Sc–O"}, {"frequency_cm-1": 318, "symmetry": "Au (∥ b)", "relative_intensity": 30, "raman_active": false, "kinetic_energy": "O 74%, Sc 26%", "motion": "stretches Sc–O"}, {"frequency_cm-1": 331, "symmetry": "Ag", "relative_intensity": null, "raman_active": true, "kinetic_energy": "O 58%, Sc 28%"}, {"frequency_cm-1": 339, "symmetry": "Ag", "relative_intensity": null, "raman_active": true, "kinetic_energy": "Sc 54%, O 41%", "motion": "stretches Sc–O"}, {"frequency_cm-1": 374, "symmetry": "Bg", "relative_intensity": null, "raman_active": true, "kinetic_energy": "O 60%, Sc 36%", "motion": "stretches Sc–O"}, {"frequency_cm-1": 375, "symmetry": "Bu (⊥ b)", "relative_intensity": 29, "raman_active": false, "kinetic_energy": "O 82%, Sc 18%", "motion": "stretches Sc–O and Hf–O"}, {"frequency_cm-1": 385, "symmetry": "Bu (⊥ b)", "relative_intensity": 27, "raman_active": false, "kinetic_energy": "O 49%, Sc 40%"}, {"frequency_cm-1": 421, "symmetry": "Bg", "relative_intensity": null, "raman_active": true, "kinetic_energy": "O 72%, Sc 27%", "motion": "stretches Sc–O"}, {"frequency_cm-1": 454, "symmetry": "Ag", "relative_intensity": null, "raman_active": true, "kinetic_energy": "O 99%", "motion": "stretches Hf–O"}, {"frequency_cm-1": 469, "symmetry": "Au (∥ b)", "relative_intensity": 50, "raman_active": false, "kinetic_energy": "O 93%", "motion": "stretches Sc–O"}, {"frequency_cm-1": 498, "symmetry": "Bu (⊥ b)", "relative_intensity": 100, "raman_active": false, "kinetic_energy": "O 90%", "motion": "stretches Hf–O"}, {"frequency_cm-1": 600, "symmetry": "Ag", "relative_intensity": null, "raman_active": true, "kinetic_energy": "O 97%", "motion": "stretches Hf–O"}, {"frequency_cm-1": 653, "symmetry": "Au (∥ b)", "relative_intensity": 69, "raman_active": false, "kinetic_energy": "O 96%", "motion": "stretches Hf–O and Sc–O"}, {"frequency_cm-1": 664, "symmetry": "Bu (⊥ b)", "relative_intensity": 36, "raman_active": false, "kinetic_energy": "O 97%", "motion": "stretches Hf–O"}, {"frequency_cm-1": 689, "symmetry": "Bg", "relative_intensity": null, "raman_active": true, "kinetic_energy": "O 95%", "motion": "stretches Hf–O"}, {"frequency_cm-1": 794, "symmetry": "Ag", "relative_intensity": null, "raman_active": true, "kinetic_energy": "O 99%", "motion": "stretches Hf–O"}, {"frequency_cm-1": 924, "symmetry": "Bu (⊥ b)", "relative_intensity": 56, "raman_active": false, "kinetic_energy": "O 98%", "motion": "stretches Hf–O"}]}, "structure": {"cell": {"a": 6.655, "b": 8.94, "c": 5.448, "beta": 100.46}, "sites": [["Sc", "4g", 0, 0.3106, 0], ["Hf", "4i", 0.2584, 0, 0.3964], ["O", "2c", 0, 0, 0.5], ["O", "4i", 0.443, 0, 0.7411], ["O", "8j", 0.2284, 0.1831, 0.1952]], "relaxed_in": "r²SCAN", "starting_structure": "a calculated one from the Alexandria database"}, "ground_state": {"method": "r²SCAN", "program": "dft", "energy_above_hull_meV_per_atom": 169, "magnetic_order": "none"}, "notes_on_the_results": {"notes": ["The second strongest line, at 290 cm⁻¹, is 96% as strong as the strongest, so a small error could make them change places.", "The Born charges, as means over directions and each element's atoms, are 3.77 for Sc, 4.53 for Hf and −2.37 for O. A line's dipole needn't follow from the mean Born charges, since their principal values run from −5.40 to −1.00 for O."]}, "run_times": {"this_property": ["r²SCAN DFPT Γ-point phonons, permittivity and Born charges with their ground state (11 atoms, 64 k-points, further k-points of its own for the field's response): 15 s on 16 vCPUs (AMD EPYC)."]}}